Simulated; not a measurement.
{"subject": "Diffusion of one Mo adatom on Al(111) with Pt in a quarter of its top layer", "series": ["Adatoms on Al(111) with Pt in a quarter of its top layer, in which the adatom changes", "Mo adatoms on Al(111), with a solute in a quarter of its top layer, in which the solute changes"], "substrate": "The cell has Al₆₀Pt₄ and one adatom, in 11.28 × 11.28 Å at 60°, and is 22.4 Å high. It was cut from the fcc crystal (a = 3.990 Å in r²SCAN+rVV10), with close-packed rows along x, and its lowest 32 atoms are held. The added element's arrangement is a chosen model, p(2×2), and wasn't compared with others, such as mixed, clustered or misfitted ones. The clean slab was relaxed in each semilocal method, also from one random shake, which found nothing lower by over 0.02 eV. No other reconstruction was tried, whatever the real face does.", "method": {"r²SCAN+rVV10": "Plane-wave PAW in the DFT code, with a cutoff of 570 eV (the middle of a smooth one), 3 × 3 k-points centred on Γ, Gaussian smearing of 0.15 eV extrapolated to zero, and a dipole correction. Spin is collinear, with a free moment. Each site and saddle is converged to 0.03 eV/Å on DFT's own forces, and each saddle's DFT curvature along its path is negative or nearly zero, unless a doubt says otherwise. Forces had an SCF tolerance of 1e-6 eV an atom, which is looser than the default. Each energy had the default, and the program's search for lower electronic states.", "PBEsol": "Converged in the same way at its own lattice constant (+0.6%), with a cutoff of 420 eV. r²SCAN+rVV10's points didn't give its barriers, so it had a search of its own, from those paths.", "RPBE": "Converged in the same way at its own lattice constant (+1.9%), with a cutoff of 420 eV. r²SCAN+rVV10's points didn't give its barriers, so it had a search of its own, from those paths.", "search": "The learned potential PET-MAD-S v1.6.0 and then PET-OMat-S v1.0.0, corrected to this case's 33 r²SCAN+rVV10 points, proposed the structures. From 9 unlike places it found 2 sites and traced 3 paths between sites, and 5 exchanges with one surface atom, of which DFT followed the lowest if it came within about 0.6 eV of the hops. Every energy here is DFT's, but which sites a saddle joins, and the stability of each point in other directions, rest on that corrected potential.", "left_out": "The energies have no zero-point or thermal part, and no spin–orbit coupling. The cell is neutral, and the surface has no defects but those named."}, "known_errors": ["No measurement on a strained, capped, alloyed or partly covered metal was compared. Against 87 measured barriers on flat faces, mostly of metals, r²SCAN+rVV10's median error is 26% (0.08 eV), more often too high than too low, which misses our mark of 20%. Between cases that share an adatom or a substrate and differ by over 0.1 eV, it has the right order in 169 of 186 pairs, with a mean error of 47% of the mean difference. The measurements have errors too, and those of different laboratories sometimes differ severalfold. On the 67 that all three have, the median errors are 25% in r²SCAN+rVV10, 26% in PBEsol and 19% in RPBE.", "Against 26 measured adsorption energies of metal atoms, nearly all on metals, r²SCAN+rVV10's median error is 26% (0.53 eV; always guessing the measured median gives 15%), and it binds too strongly in 21. That misses our mark of 10%.", "A harder search from other starts, begun on another potential, was made for 24 random cases of this sort. It changed none of 31 barriers by over 0.03 eV, and 2 more had a value in only one of the searches. Rearranged structures are only met by chance, and it met one over 0.1 eV below the usual search's lowest in 1 of those cases. In one its lowest site was 1.6 eV (20%) higher.", "In 15 random cases on flat metals, two more layers with a finer k-mesh and more vacuum changed barriers by a mean of 0.01 eV (2% of their mean size) and at most 0.03 eV, and adsorption energies by a mean of 0.04 eV (1% or less of their mean size) and at most 0.14 eV. In 1 case the larger cell gave no barrier. In one more the two cells' lowest sites were unlike structures, 2.8 eV apart.", "In 11 random cases on flat metals, a wider cell changed barriers by a mean of 0.01 eV (3% of their mean size) and at most 0.07 eV, and adsorption energies by a mean of 0.04 eV (1% of their mean size) and at most 0.11 eV. In one more the two cells' lowest sites were unlike structures, 1.1 eV apart."], "meanings": "An adsorption energy is from the clean slab and the free atom, and is negative where the atom binds. A barrier for hopping is the highest saddle on the lowest route that was found from the adatom's lowest site to a copy of it, less that site's energy. A structure counts as rearranged, and not as a site, if an atom of the slab has left its place, or if the adatom lies over 2 Å below where it would touch the slab from above (by covalent radii). In an exchange the adatom takes a surface atom's place, and that atom becomes the adatom. Its barrier also counts from the lowest site.", "doubts": ["Some of these results are doubtful; see the notes after them."], "energies_eV": {"barrier for exchange with a surface atom": {"r²SCAN+rVV10": 0.137, "RPBE": 0.084}, "adsorption energy": {"r²SCAN+rVV10": -2.484, "PBEsol": -3.344, "RPBE": -2.632}, "energy after an exchange, from the adatom's lowest site": {"r²SCAN+rVV10": -2.277}}, "not_found": ["The barrier for hopping in the easiest direction isn't given in r²SCAN+rVV10, as r²SCAN+rVV10's lowest route runs below the site from which it starts, by 1.14 eV on the corrected potential, so the atom may be trapped on the way. That route's top lies 0.14 eV above the site.", "The barrier for hopping in the easiest direction isn't given in PBEsol, as PBEsol's lowest route runs below the site from which it starts, by 1.46 eV on the corrected potential, so the atom may be trapped on the way. That route's top lies 0.00 eV above the site.", "The barrier for hopping in the easiest direction isn't given in RPBE, as RPBE's lowest route runs below the site from which it starts, by 1.33 eV on the corrected potential, so the atom may be trapped on the way. That route's top lies 0.09 eV above the site.", "The adsorption energy in the rearranged structure isn't given in r²SCAN+rVV10, as a structure that it uses has a whole endless row of the surface slid along, which only so small a cell allows."], "agreement_between_methods": ["The adsorption energy spans 0.860 eV among these 3 methods, or 30% of their mean size.", "They agree on the sign of each energy that more than one of them gives."], "routes_in_r²SCAN+rVV10": {"barrier for exchange with a surface atom": "On the corrected potential the Pt atom that is pushed out ends 6.5 Å from where the adatom was."}, "sites_and_saddles_in_r²SCAN+rVV10": {"lowest site": {"place": "an hcp hollow (above an atom of the second layer)", "nearest_neighbours_A": "3 Al at 2.55", "height_over_the_clean_slab's_outermost_atom_A": 2.03, "most_displaced_atom_of_the_slab": "Pt, by 0.36 Å", "adatom's_Hirshfeld_moment_muB": 3.1, "cell's_moment_muB": 2.81, "change_in_the_work_function_eV": -0.45, "atoms_around_the_adatom_A": "Mo 0.00 0.00 0.00; Al 1.61 0.59 -1.89; Al -0.30 -1.69 -1.89; Al -1.32 1.10 -1.89; Pt 3.17 -1.58 -2.28; Pt -0.22 3.54 -2.28; Pt -2.96 -1.96 -2.28; Al 0.00 0.00 -4.26"}, "saddle of the hop, whose barrier isn't given": {"energy_over_the_lowest_site_eV": 0.137, "nearest_neighbours_A": "1 Al at 2.50, 1 Al at 2.51, 1 Al at 2.65", "height_over_the_clean_slab's_outermost_atom_A": 1.92, "most_displaced_atom_of_the_slab": "Al, by 0.86 Å", "adatom's_Hirshfeld_moment_muB": 3.04, "cell's_moment_muB": 2.82, "change_in_the_work_function_eV": -0.34, "adatom's_rough_share_of_the_motion_along_the_path": 0.59, "atoms_around_the_adatom_A": "Mo 0.00 0.00 0.00; Al -1.15 -1.11 -1.92; Al 1.08 1.23 -1.90; Al -1.64 1.65 -1.27; Pt 2.42 -1.14 -2.11; Al 0.73 -3.46 -1.86"}, "end of the exchange": {"energy_over_the_lowest_site_eV": -2.277, "nearest_neighbours_A": "2 Al at 2.62, 1 Al at 2.64, 2 Al at 2.76, 1 Al at 2.83, 1 Al at 2.84, 2 Al at 2.87", "height_over_the_clean_slab's_outermost_atom_A": -0.15, "most_displaced_atom_of_the_slab": "Pt, by 3.78 Å, with its neighbours 1 Al at 2.34, 2 Al at 2.35 Å", "place": "in the place of the atom that it pushed out", "adatom's_Hirshfeld_moment_muB": 0.0, "change_in_the_work_function_eV": 0.05, "atoms_around_the_adatom_A": "Mo 0.00 0.00 0.00; Al 0.07 1.58 -2.08; Al -1.34 -0.85 -2.08; Al 1.48 -0.85 -2.02; Al -1.36 2.39 0.21; Al -2.75 -0.02 0.21; Al -1.36 -2.48 0.20; Al 1.46 2.42 0.20; Al 2.85 0.10 0.27; Al 1.34 -2.52 0.27; Pt 2.88 -1.66 1.82; Al -2.76 1.59 -2.19; Al 2.89 1.59 -2.17; Al 0.07 -3.30 -2.17"}, "other site 1": {"energy_over_the_lowest_site_eV": 0.055, "place": "an fcc hollow (above no atom of the second layer)", "nearest_neighbours_A": "3 Al at 2.56", "height_over_the_clean_slab's_outermost_atom_A": 2.06, "most_displaced_atom_of_the_slab": "Al, by 0.33 Å", "adatom's_Hirshfeld_moment_muB": 3.14, "cell's_moment_muB": 2.82, "change_in_the_work_function_eV": -0.43, "atoms_around_the_adatom_A": "Mo 0.00 0.00 0.00; Al -1.34 -1.09 -1.90; Al 1.61 -0.61 -1.89; Al -0.28 1.70 -1.89; Pt -0.11 -3.49 -2.33; Pt -2.96 1.84 -2.33; Pt 3.08 1.65 -2.33"}, "rearranged structure": {"energy_over_the_lowest_site_eV": -3.803, "nearest_neighbours_A": "2 Al at 2.55, 1 Al at 2.56, 2 Al at 2.68, 1 Al at 2.69, 1 Al at 2.73, 1 Al at 2.74, 1 Pt at 2.82, 1 Al at 3.05", "height_over_the_clean_slab's_outermost_atom_A": -0.35, "most_displaced_atom_of_the_slab": "Al, by 1.90 Å, with its neighbours 1 Al at 2.60, 1 Al at 2.68, 1 Al at 2.73, 1 Pt at 2.73, 1 Al at 2.75, 1 Al at 2.79, 1 Al at 2.92 Å", "adatom's_Hirshfeld_moment_muB": 0.0, "change_in_the_work_function_eV": 0.04, "atoms_around_the_adatom_A": "Mo 0.00 0.00 0.00; Al -0.41 -1.62 -1.92; Al 1.19 1.06 -1.99; Al -0.33 2.45 0.66; Al -2.09 -1.60 0.45; Al -1.55 1.02 -1.93; Al 0.30 -2.55 0.80; Al 2.31 1.31 0.63; Al -2.50 0.99 0.56; Pt 2.33 -1.17 1.08; Al 2.39 -1.30 -1.37; Al -0.32 3.44 -2.03; Al -3.25 -1.61 -1.96; Al -0.27 0.18 -4.18"}}, "in_the_other_searches": {"PBEsol": {"lowest site": {"place": "an hcp hollow (above an atom of the second layer)", "nearest_neighbours_A": "3 Al at 2.50", "size_of_the_adatom's_moment_muB": 2.33}, "saddle of the easiest hop": {"place": "an hcp hollow (above an atom of the second layer)", "nearest_neighbours_A": "1 Al at 2.49, 1 Al at 2.50, 1 Al at 2.51", "size_of_the_adatom's_moment_muB": 2.34}}, "RPBE": {"lowest site": {"place": "an hcp hollow (above an atom of the second layer)", "nearest_neighbours_A": "3 Al at 2.57", "size_of_the_adatom's_moment_muB": 2.78}, "saddle of the easiest hop": {"place": "an fcc hollow (above no atom of the second layer)", "nearest_neighbours_A": "3 Al at 2.57", "size_of_the_adatom's_moment_muB": 2.72}}}, "clean_surface": {"work_function_eV": {"r²SCAN+rVV10": 4.16, "PBEsol": 4.12, "RPBE": 3.97}, "top_layer's_d_band_centre_from_the_Fermi_level_eV": {"r²SCAN+rVV10": {"Pt": -3.41}}}, "free_atom": {"moment_muB": {"r²SCAN+rVV10": 6.0, "PBEsol": 6.0, "RPBE": 6.0}}, "notes_on_the_results": {"doubts": ["The search in PBEsol and RPBE ended with a site or path that DFT hadn't converged and that might change a barrier.", "PBEsol converged on a lower minimum than the one given, which the search's last paths don't include, so it may have missed a lower site.", "RPBE converged on a lower minimum than the one given, which the search's last paths don't include, so it may have missed a lower site.", "The search met a structure in which the atom has gone beneath the surface, or displaced or reacted with its atoms, and which is 3.80 eV lower in r²SCAN+rVV10, 4.32 eV lower in PBEsol and 3.39 eV lower in RPBE. So any barriers are those of a metastable adatom, and the barrier to that structure, which wasn't calculated, may be lower.", "In RPBE a path between sites that is lower than the hop leads down into a rearranged structure, on the corrected potential. It wasn't counted as a hop, so the atom may well sink or react before it hops, and no rates are given.", "The separate search in PBEsol gave a lower barrier for exchange with a surface atom. Its saddle isn't quite r²SCAN+rVV10's, so the difference may be a missed path's, and not the functional's."]}, "run_times": ["r²SCAN+rVV10 relaxation of a bulk metal in the DFT code (1 atoms): 7 s on 8 vCPUs (AMD EPYC).", "r²SCAN+rVV10 relaxation of a clean slab (64 atoms): 173 s on 16 vCPUs (AMD EPYC).", "search for sites and paths on the learned potential PET-MAD-S v1.6.0 (65 atoms): 619 s on 8 vCPUs (AMD EPYC).", "r²SCAN+rVV10 single points that steer the search in the DFT code, 8 runs (65 atoms): 11 to 21 s each on one H100.", "search for sites and paths on the learned potential PET-OMat-S v1.0.0, corrected to the DFT points so far, 16 runs (65 atoms): 242 to 707 s each on 8 vCPUs (AMD EPYC, Intel Xeon).", "r²SCAN+rVV10 points that settle a minimum, and its search for lower states, in the DFT code, 5 runs (65 atoms): 32 to 68 s each on one H100.", "r²SCAN+rVV10 points that settle a saddle, and its search for lower states, in the DFT code, 3 runs (65 atoms): 40 to 44 s each on one H100.", "r²SCAN+rVV10 single point of a clean slab, with the search for lower states, in the DFT code (64 atoms): 22 s on one H100.", "r²SCAN+rVV10 states of a free atom in the DFT code (1 atoms): 34 s on 8 vCPUs (AMD EPYC).", "r²SCAN+rVV10 single points for the adatom's vibrations in the DFT code, 2 runs (65 atoms): 37 to 43 s each on one H100.", "PBEsol relaxation of a bulk metal in the DFT code (1 atoms): 5 s on 8 vCPUs (AMD EPYC).", "PBEsol relaxation of a clean slab, 2 runs (64 atoms): 11 to 23 s each on one H100.", "PBEsol single point of a clean slab, with the search for lower states, in the DFT code (64 atoms): 16 s on one H100.", "PBEsol states of a free atom in the DFT code (1 atoms): 10 s on 8 vCPUs (AMD EPYC).", "PBEsol points that settle a minimum, and its search for lower states, in the DFT code, 7 runs (65 atoms): 23 to 56 s each on one H100.", "PBEsol points that settle a saddle, and its search for lower states, in the DFT code, 10 runs (65 atoms): 24 to 65 s each on one H100.", "PBEsol single points that steer the search in the DFT code, 3 runs (65 atoms): 10 to 13 s each on one H100.", "RPBE relaxation of a bulk metal in the DFT code (1 atoms): 6 s on 8 vCPUs (AMD EPYC).", "RPBE relaxation of a clean slab, 2 runs (64 atoms): 12 to 19 s each on one H100.", "RPBE single point of a clean slab, with the search for lower states, in the DFT code (64 atoms): 19 s on one H100.", "RPBE states of a free atom in the DFT code (1 atoms): 9 s on 8 vCPUs (AMD EPYC).", "RPBE points that settle a minimum, and its search for lower states, in the DFT code, 6 runs (65 atoms): 29 to 53 s each on one H100.", "RPBE points that settle a saddle, and its search for lower states, in the DFT code, 8 runs (65 atoms): 28 to 78 s each on one H100.", "RPBE single points that steer the search in the DFT code, 4 runs (65 atoms): 10 to 14 s each on one H100."]}